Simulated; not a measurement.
{"formula": "Cu2MgSiSe4", "space_group": "Pmn2_1", "property": "point defect", "of": {"defect": "Mg vacancy"}, "method": {"name": "r²SCAN supercell at one k-point, searched from several starting structures in PBEsol, corrected for its size, and set against HSE06's band edges, with the energies of the states that are stable or nearly so from a larger supercell of 160 atoms", "program": "VASP 6.6.1, with our DFT code for the band edges and the permittivity, and pydefect 0.10.1 for the correction", "known_error": "This sort of defect wasn't checked systematically, but donors' levels deeper than 0.1 eV were 0.4 eV from measured ones on average, and anion vacancies' 0.6 eV; formation energies were 0.5 eV off for Schottky and Frenkel pairs, nearly all in halides, and a like calculation of neutral oxygen vacancies was 0.8 eV off; those tests had no larger supercell."}, "notes": ["Charges from +2 to −2 were calculated, in a supercell of 64 atoms whose images lie 12.3 Å apart. There, at one mean-value k-point, away from Γ, VASP relaxed 18 defect structures with PBEsol, and then, with r²SCAN, the best at each charge that the defect held. A relaxation stops, often at its first step in the second functional, once it is predicted to gain under 4 meV more in the first or 8 meV in the second, and that gain is counted. One that runs out of steps may have up to 50 meV left. The size correction (after Kumagai and Oba) uses a static permittivity of 8.8 to 9.3 by axis.", "At a charge of 0 or above, the vacancy's holes can bond the anions around it in many ways. So further starting structures brought those anions together, or moved one towards the empty site. The most promising new structures, if any, were also relaxed in r²SCAN, and count where it finds them clearly lower. A still lower one isn't ruled out.", "Only the nearest neighbours are listed, so longer bonds may be left out.", "The remaining notes are on the crystal's structure and ground state.", "r²SCAN puts Cu's and Ag's filled d levels too high, so such a compound's gap is typically 0.6 to 1.1 eV too narrow, and can close."], "caution": "Some of these results are doubtful; see the notes after them.", "values": {"host_band_gap_eV": 2.1, "stable_charges": [-1, -2], "further_charges_may_be_stable": true, "transition_levels": [{"charges": "-1/-2", "above_valence_band_eV": null, "below_conduction_band_eV": null}], "formation_energy_with_fermi_level_at_valence_band_top_eV": {"-1": null, "-2": 2.53}, "formation_energy_with_fermi_level_in_mid_gap_eV": 0.43, "growth_for_these_energies": {"favours_the_defect": "most", "chemical_potentials_from_elements_at_0_K_eV": {"Mg": -2.36}, "in_equilibrium_with": ["the phases into which the crystal would decompose, in its place", "elemental Cu", "solid Cu₃SiSe₄ from OQMD", "solid Mg₂SiSe₄ from the Materials Project"]}}, "structure": {"cell": {"a": 7.955, "b": 6.782, "c": 6.514}, "sites": [["Cu", "4b", 0.2474, 0.177, 0], ["Mg", "2a", 0, 0.3461, 0.4889], ["Si", "2a", 0, 0.6764, 0.9913], ["Se", "2a", 0, 0.3533, 0.8868], ["Se", "2a", 0, 0.6967, 0.344], ["Se", "4b", 0.2315, 0.8409, 0.8678]], "relaxed_in": "r²SCAN", "starting_structure": "a measured one from the Crystallography Open Database"}, "ground_state": {"method": "r²SCAN", "program": "our DFT code", "energy_above_hull_meV_per_atom": 14, "magnetic_order": "none"}, "notes_on_the_results": {"notes": ["Aligned by the mean electrostatic potential, HSE06's valence-band top lies 0.65 eV below r²SCAN's, and its conduction-band bottom 0.11 eV above r²SCAN's, whose gap is 1.34 eV with the supercell's settings. Unless it is said below, a deep level stays put while those edges move, so its depth changes by that edge's shift.", "With r²SCAN, VASP also relaxed the states that are stable or nearly so in a larger supercell, of 160 atoms whose images lie 15.9 Å apart, and corrected them likewise. That changed their energies by +0.01 eV at −2. The results include those changes, while the structures and any other state's energy are the first cell's. Counting from the valence-band top, the first cell alone gave (0/−1) not settled; (−1/−2) not settled.", "The level (−1/−2) isn't settled: at a charge of −1, no state was found that holds its hole, but with a calculated band mass of 0.65 free-electron masses that would be bound too tightly for a hydrogen-like model. It isn't known whether the defect can turn positive.", "At a charge of −2, its 4 nearest Se (at first 2.56 to 2.61 Å away) move about 0.15 Å inwards.", "At a charge of +2 it or the atoms near it can rearrange, but the best such structure that was found misses being stable by 0.68 eV where it comes nearest: one Se atom nearby moves 3.2 Å, into the empty site, and then has 3 Se at 2.52 to 2.67 Å.", "These energies put the crystal 14 meV per atom above its competing phases of other formulas, which is within the functional's error, so it is taken as level with them, which narrows the chemical potentials' range or fixes them.", "These further numbers aren't settled. With a calculated band mass of 0.65 free-electron masses, a hydrogen-like model would bind the hole at a charge of −1 by roughly 0.44 eV, though it doesn't hold for so tight an orbit.", "With the Fermi level at the conduction-band bottom, Cu on Mg's site and a distant vacancy of Cu together cost 0.7 eV less, so there this vacancy may turn into such a pair. Whether a charge more positive than −1 is stable isn't known, since that turns on an energy that this method can't give.", "These numbers aren't settled, and are only for information. With the Fermi level at the valence-band top, the formation energy came out at 2.85 eV at a charge of +2, 3.51 eV at +1, 2.17 eV or less at 0 and 2.28 eV or less at −1. A bound isn't a run's energy, but that of the next charge with a weakly bound carrier added.", "With the Fermi level less than 0.84 eV below the conduction-band bottom its energy is below zero, so it would form until it had pushed the Fermi level back."]}, "run_times": {"this_property": ["Our DFT code, r²SCAN single point (16 atoms, 36 k-points): 23 s on 4 vCPUs (AMD EPYC).", "Our DFT code, HSE06 single point with band energies (16 atoms, 54 k-points, bands at 5 k-points): 5.0 min on 16 vCPUs (AMD EPYC).", "Our DFT code, r²SCAN single point with band energies (16 atoms, 54 k-points, bands at 4 k-points): 20 s on 4 vCPUs (AMD EPYC).", "Our DFT code, r²SCAN DFPT Γ-point phonons, permittivity and Born charges with their ground state (16 atoms, 72 k-points, further k-points of its own for the field's response): 10 min on 4 vCPUs (Intel Xeon 6975P-C).", "pydefect, finite-size charge corrections, 12 runs: 2 to 3 s each on 4 vCPUs (AMD EPYC), summing to 32 s.", "Its runs, timed or not, include those on the perfect crystal, and any on an element, but not those behind its hull of competing phases."]}}